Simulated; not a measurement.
{"step": "SiH2CH3* → SiHCH3* + H*", "face": "tetragonal WSi₂(112)", "about": "Part of a network of reactions for the thermal atomic layer deposition of WSi2 on itself. The slab was cut from the crystal at rev-vdW-DF2's lattice (a = 3.226, c = 7.858 Å), and is 8.4 Å thick, with its lowest 57% of atoms held and Si outermost. In rev-vdW-DF2 it had the lowest surface energy of 19 endings of 9 low-index faces that aren't polar, each in its smallest cell, at chemical potentials midway between those of the film's equilibria with its two neighbouring solids. In rev-vdW-DF2's tests of this slab with Cl, CO and an adatom, a finer k-mesh than the energies' moved an energy of adsorption by up to 0.005 eV (0.3%), a wider cell (where the site was the same) by 0.04 eV (2.4%), and more held layers by 0.09 eV (5.5%), where the percentages are of those energies' mean size. Its outer atoms shift off their symmetric places, in patterns that lie within 0.02 eV a cell of one another. The film is taken to be this form of the crystal, though it may grow in another, or be amorphous.", "method": "Plane-wave PAW DFT in our DFT code. rev-vdW-DF2 made the structures and vibrations, from starts that learned potentials proposed, and r²SCAN+rVV10, optB88-vdW and RPBE are single points on those structures. optB88-vdW is close kin to rev-vdW-DF2, so their agreement shows little, and RPBE has no dispersion, so it binds large fragments too weakly. A star marks what is adsorbed. Each fragment is alone in its cell on a clean face, where a film that grows is crowded and rough. Energies are electronic, with no zero-point energy unless they say so. The slab is W24Si60, with its lowest 48 atoms held, in a cell of 1.24 nm² by 25 Å, with a dipole correction. Its k-mesh is 2×2 shifted for structures and 3×3 for energies, which are extrapolated from a Gaussian smearing of 0.2 eV. Each energy had a search for lower electronic states. rev-vdW-DF2's also tested for a magnet, and the other methods have spin only where it found one. Wavenumbers are with the slab held still, so by the reduced mass the stretch of a bond to one of its atoms is too low, by up to about half where that atom is much the lighter. Reactants and products are each at their lowest found, and apart, from runs that aren't among those timed here. Atoms count as bonded within 1.22 times the sum of their covalent radii plus 0.1 Å, and hollows of different stacking aren't told apart.", "search": "The learned potential PET-MAD began 18 scans and 40 guesses with the bonds half made, and refined the lowest, which it also tried at 24 other places. Another learned potential climbed from 32 copies of the lowest tops. DFT tried 3 of the lowest paths, and a lower one may exist. Moves between sites and conformers are taken to be faster than the step. One calculator jumped between all these structures, which is the likely cause of any warning on its trajectory's energy.", "known_errors": ["Against 15 barriers of small molecules on Ru, Rh, Ir and NiAl, derived from measurements (three are those of functionals that match molecular beams, one of them RPBE), the mean absolute error was 0.41 eV (46% of the mean size) in rev-vdW-DF2, 0.50 (55%) in r²SCAN+rVV10, 0.35 (39%) in optB88-vdW and 0.16 (18%) in RPBE. On average rev-vdW-DF2 put the 7 from the gas 0.56 eV (77%) too low, the 5 splittings on the surface 0.29 eV (31%) too low and the 3 recombinations 0.28 eV (22%) too high. In rev-vdW-DF2, 29 differences between them of over 0.2 eV (0.87 on average) were 58% off, and 86% had the right sign. So rev-vdW-DF2 missed our pass mark (0.2 eV and 25%, with differences under 50% off and 85% right in sign). RPBE met it. Trends between faces are barely tested. No measured case had a halogen, a precursor or a large ligand, or was on Mo or a silicide.", "A random 162 steps were searched again on PET-MAD alone, about three times as hard and from another seed. In rev-vdW-DF2 its top was over 0.1 eV lower (about 14% of a typical barrier) in 24, and that much higher in 11. Only 10 of the lower ones were converged saddles that lead to the products, and those were at most 0.5 eV lower.", "As a test of the program alone, VASP made r²SCAN+rVV10 single points on the same structures for 1099 steps of smaller fragments without spin. Its barriers differed from our DFT code's by a mean 0.004 eV (0.6% of their mean size), and by at most 0.03."], "outcome": "The top is a saddle that was converged on DFT's forces, with a negative curvature along its mode. DFT relaxations from its two sides gave the structures before and after it. Those could stop at 0.05 eV/Å, so either may be a shelf and no true minimum.", "top_above_the_reactants_eV": {"rev-vdW-DF2": 0.22, "r²SCAN+rVV10": 0.14, "optB88-vdW": 0.35, "RPBE": 0.46, "range": "0.32 eV, 109% of their mean size (0.21 eV without RPBE)"}, "reaction_energy_eV": {"rev-vdW-DF2": -0.41, "r²SCAN+rVV10": -0.54, "optB88-vdW": -0.32, "RPBE": -0.21, "range": "0.33 eV, 89% of their mean size (0.22 eV without RPBE)", "signs": "agree"}, "rates": {"about": "By transition-state theory, at kT/h over the highest in free energy of the top and the two sides, with no tunnelling, diffusion or count of equivalent paths. Where two fragments meet, a constant is per site, and is to be multiplied by both coverages. The adsorbate's atoms vibrate harmonically on a rigid slab, with imaginary modes and those under 50 cm⁻¹ raised to that, which understates the entropy of what is loosely bound.", "°C": [200, 300, 400], "forward": {"rev-vdW-DF2_zero_point_change_to_the_top_eV": -0.03, "rev-vdW-DF2_prefactor_over_the_top_at_300_°C_per_s": "3.5e+11", "log10_rate_constant_per_s": {"rev-vdW-DF2": [9.5, 9.8, 10.1], "r²SCAN+rVV10": [10.4, 10.6, 10.8], "optB88-vdW": [8.1, 8.7, 9.1], "RPBE": [7.0, 7.8, 8.3], "range": [3.4, 2.8, 2.5], "range_without_RPBE": [2.3, 1.9, 1.7]}}, "backward": {"rev-vdW-DF2_zero_point_change_to_the_top_eV": -0.02, "rev-vdW-DF2_prefactor_over_the_top_at_300_°C_per_s": "2.7e+12", "log10_rate_constant_per_s": {"rev-vdW-DF2": [5.9, 7.0, 7.8], "r²SCAN+rVV10": [5.4, 6.7, 7.5], "optB88-vdW": [5.4, 6.6, 7.5], "RPBE": [5.4, 6.6, 7.5], "range": [0.5, 0.4, 0.3], "range_without_RPBE": [0.5, 0.4, 0.3]}}}, "in_rev-vdW-DF2": {"apart": {"SiH2CH3*": "Si to 1 Si", "SiHCH3*": "Si to 1 Si and 1 W", "H*": "H to 1 Si"}, "along_the_path": {"before": {"eV_against_the_top_on_the_structures_mesh": -0.01, "parting_Si5–H7_Å": 1.8, "bonded": "Si to 1 Si and 1 W; H to 1 Si"}, "top": {"eV_against_the_top_on_the_structures_mesh": 0.0, "parting_Si5–H7_Å": 2.0, "bonded": "Si to 2 Si and 1 W; H to 1 Si"}, "after": {"eV_against_the_top_on_the_structures_mesh": -0.17, "parting_Si5–H7_Å": 2.84, "bonded": "Si to 2 Si and 1 W; H to 1 Si"}}, "at_the_top": {"bonds_to_the_slab_Å": {"Si5–W(s)": [2.48], "Si5–Si(s)": [2.51, 2.83], "H7–Si(s)": [1.58]}, "own_bonds_Å": {"C1–H2": 1.1, "C1–H3": 1.1, "C1–H4": 1.1, "C1–Si5": 1.88, "Si5–H6": 1.5}, "bader_charge_e": -0.39, "bader_charges_e": {"C1": -0.72, "H2": 0.03, "H3": 0.03, "H4": 0.03, "Si5": 1.54, "H6": -0.65, "H7": -0.65}, "work_function_eV": {"clean": 4.63, "with_it": 4.22}, "d_band_centre_of_the_bonded_atoms_when_clean_eV": -0.31, "largest_move_of_a_slab_atom_Å": 0.31, "wavenumbers_cm-1": "31 99 129 155 183 303 446 642 653 694 709 760 877 1224 1392 1397 1697 2079 2936 3009 3031", "structure_Å": "C1 0.00 0.00 2.76; H2 0.40 1.00 2.97; H3 -0.57 -0.33 3.64; H4 0.85 -0.68 2.60; Si5 -1.11 0.10 1.25; H6 -2.46 0.58 1.71; H7 -1.81 -1.75 1.56; W(s) -0.45 -0.09 -1.14; Si(s) -1.27 2.32 -0.51; Si(s) -1.76 -1.98 0.00"}}, "doubts": ["Some of these results are doubtful; see the notes after them."], "notes_on_the_results": {"doubts": ["On a rigid slab the saddle has no imaginary mode, so its lowest one is left out of the rates."]}, "run_times": ["a search for a fragment's poses with the learned potential PET-MAD (91 atoms): 167 s on 16 vCPUs (AMD EPYC).", "a search for a step's saddles with the learned potential PET-MAD (91 atoms): 1,286 s on 16 vCPUs (AMD EPYC).", "rev-vdW-DF2 search for a saddle and its ends in our DFT code, with the learned potential PET-MAD choosing the steps, 2 runs (91 atoms): 480 to 1,706 s each on 16 vCPUs (AMD EPYC).", "rev-vdW-DF2 relaxation of a slab in our DFT code (84 atoms): 26 s on 16 vCPUs (AMD EPYC).", "rev-vdW-DF2 single point on a slab in our DFT code, with a search for lower electronic states, 3 runs (84 to 91 atoms): 16 to 354 s each on 16 vCPUs (AMD EPYC).", "r²SCAN+rVV10 single point on a slab in our DFT code, with a search for lower electronic states, 2 runs (84 to 91 atoms): 82 to 156 s each on 16 vCPUs (AMD EPYC).", "optB88-vdW single point on a slab in our DFT code, with a search for lower electronic states, 2 runs (84 to 91 atoms): 29 to 57 s each on 16 vCPUs (AMD EPYC).", "RPBE single point on a slab in our DFT code, with a search for lower electronic states, 2 runs (84 to 91 atoms): 19 to 44 s each on 16 vCPUs (AMD EPYC).", "searches for saddles and their ends with a learned potential, and not DFT (91 atoms): 18 s on one shared H100.", "rev-vdW-DF2 force constants of an adsorbate by finite differences in our DFT code, 2 runs (91 atoms): 299 to 507 s each on 16 vCPUs (AMD EPYC)."]}